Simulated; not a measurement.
{"formula": "Rb3KNa2Br6", "space_group": "C2/m", "property": "electric field gradients and quadrupole couplings", "method": {"name": "r²SCAN+rVV10", "program": "dft", "known_error": "In our tests on 74 crystals, 83 quadrupole couplings of various elements lay typically 10% from the measured ones, and within 25% four times in five, though small ones can be far off."}, "notes": ["The gradients are for atoms at rest. Vzz is the tensor's principal value of largest size. A coupling is the size of eQVzz/h, for the isotope's tabulated quadrupole moment Q (Stone, IAEA, INDC(NDS)-0833, 2021). A site's number counts its element's sites in the structure's order.", "The remaining notes are on the crystal's structure and ground state.", "The gap of a halide in r²SCAN+rVV10 is typically 25 to 35% too narrow, by our tests."], "caution": "Some of these results are doubtful; see the notes after them.", "values": {"sites": {"Rb1": {"Vzz_1e21_V_per_m2": -2.81, "asymmetry": 0.97, "isotope": "87Rb", "quadrupole_coupling_size_MHz": 9.06, "highest_NQR_line_MHz": 5.19}, "Rb2": {"Vzz_1e21_V_per_m2": -2.13, "asymmetry": 0.56, "isotope": "87Rb", "quadrupole_coupling_size_MHz": 6.88, "highest_NQR_line_MHz": 3.61}, "K": {"Vzz_1e21_V_per_m2": 0.91, "asymmetry": 0.67, "isotope": "39K", "quadrupole_coupling_size_MHz": 1.32, "highest_NQR_line_MHz": 0.709}, "Na": {"Vzz_1e21_V_per_m2": 0.21, "asymmetry": 0.25, "isotope": "23Na", "quadrupole_coupling_size_MHz": 0.531, "highest_NQR_line_MHz": 0.268}, "Br1": {"Vzz_1e21_V_per_m2": -2.67, "asymmetry": 0.35, "Vzz_axis": "along its bonds to K and Rb", "isotope": "79Br", "quadrupole_coupling_size_MHz": 19.9, "highest_NQR_line_MHz": 10.2}, "Br2": {"Vzz_1e21_V_per_m2": 0.49, "asymmetry": 0.86, "Vzz_axis": "along b", "isotope": "79Br", "quadrupole_coupling_size_MHz": 3.69, "highest_NQR_line_MHz": 2.06}, "Br3": {"Vzz_1e21_V_per_m2": 3.02, "asymmetry": 0.22, "Vzz_axis": "along its bonds to Na and Rb", "isotope": "79Br", "quadrupole_coupling_size_MHz": 22.5, "highest_NQR_line_MHz": 11.3}}}, "structure": {"cell": {"a": 20.044, "b": 4.558, "c": 9.247, "beta": 104.35}, "sites": [["Rb", "2a", 0, 0, 0], ["Rb", "4i", 0.3362, 0, 0.6681], ["K", "2c", 0, 0, 0.5], ["Na", "4i", 0.3297, 0, 0.1608], ["Br", "4i", 0.1658, 0, 0.6098], ["Br", "4i", 0.1747, 0, 0.0638], ["Br", "4i", 0.4876, 0, 0.2517]], "relaxed_in": "r²SCAN+rVV10", "starting_structure": "a calculated one from the Alexandria database"}, "ground_state": {"method": "r²SCAN+rVV10", "program": "dft", "energy_above_hull_meV_per_atom": 28, "magnetic_order": "none"}, "notes_on_the_results": {"notes": ["By Löwdin's projections, Br1's p orbital along the axis of Vzz holds 1.93 electrons, and the two across it 1.92 each on average; Br2's p orbital along the axis of Vzz holds 1.92 electrons, and the two across it 1.92 each on average; Br3's p orbital along the axis of Vzz holds 1.92 electrons, and the two across it 1.93 each on average. These counts move charge from anions to cations, so they compare only between sites with like neighbours, and to about 0.03 electron. In our tests an imbalance of under 0.2 electron followed the gradient poorly.", "Where the asymmetry is near 1, Vzz's sign and axis say little."]}, "run_times": {"this_property": ["r²SCAN+rVV10 single point with electric field gradients (12 atoms, 96 k-points): 12 s on 16 vCPUs (Intel Xeon).", "r²SCAN+rVV10 single point (12 atoms, 96 k-points): 17 s on 16 vCPUs (Intel Xeon).", "Together these used 7.7 vCPU-minutes."]}}